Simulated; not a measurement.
{"material": "amorphous P₂O₅ on 4H-SiC", "family": "amorphous insulators on GaN and silicon carbide", "design": {"channel": "4H-SiC", "host": "P", "guest": null, "share": 0.3, "nitrogen": 0}, "what": "one periodic stack of amorphous P₂O₅ and 4H-SiC(0001), with two interfaces", "formula": "C120H24O87P30Si120", "method": "Quenched from the melt with the learned potential PET-MAD, and partly relaxed in r²SCAN with the channel's inner planes held. The barriers use this stack's line-up, HSE06 edges for the channel, and dielectric-dependent PBE0 edges for the vibrating glass. The channel is two mirrored halves, whose backs are capped with hydrogen and face each other across a gap.", "check_against_measurements": {"summary": "Barriers for holes were compared with 18 photoemission values from three groups, mostly of simple oxides on GaN. A change of insulator within one group's values was 0.63 eV off, against 1.03 eV for predicting no change, but among the metal oxides alone it was hardly better than predicting no change. Barriers for electrons failed the same check (1.6 eV off, no better than no change), and oxynitrides, the interface's own dipole and the other properties are unchecked.", "properties": {"barrier for holes": {"bar": "missed, with an error in a change of 0.63 eV, where 0.5 was allowed and predicting no change gives 1.03", "least_change_taken_as_resolved": "0.65 eV"}}, "failed": {"barrier for electrons": "an error in a change of 1.63 eV, against a bar of 0.50 and 1.60 for predicting no change"}}, "known_limit": "Against 12 measured cases on GaN and SiC, ten of this method's conduction edges were within about 0.8 eV, as often high as low. MgO's was about 3 eV too low, and that of an oxide of Al and Ti 1.5 eV too high. So a change in the barrier for electrons between insulators was no better than predicting none.", "caveats": ["By our own rule, a cell is partly crystallised if its cations' strongest Bragg peak is over half a perfect crystal's. Glassy ones have 0.15 to 0.4 of it, and some lie between.", "The hybrid's gaps of these glasses can miss those of real films by about 2 eV either way. Silica's is 9.9 eV against a measured 8.9 (Afanas'ev and Stesmans, 2000), and MgO's barriers on GaN are 2.3 eV for holes and 0.1 for electrons, against a measured 1.2 and 2.8 (Supardan and colleagues, 2019)."], "quench_ps": 13.8, "partly_crystallised": false, "strongest_bragg_peak_of_the_cations": 0.401, "barriers_ev": {"electrons": 4.91, "holes": 0.861}, "r2scan_gap_at_one_k_point_ev": 0.737, "largest_force_left_ev_angstrom": 0.113, "structure_from_learned_potential": {"lattice_angstrom": [[9.228, 5.328, 0.0], [-9.228, 5.328, 0.0], [0.0, 0.0, 49.807]], "sites_fractional": [["Si", 0.9978, 0.498, 0.5494], ["Si", 0.1594, 0.8306, 0.5498], ["Si", 0.9977, 0.0054, 0.5492], ["Si", 0.171, 0.3422, 0.5515], ["Si", 0.3348, 0.6738, 0.5496], ["Si", 0.3379, 0.1684, 0.5499], ["Si", 0.4981, 0.4942, 0.5491], ["Si", 0.6738, 0.8411, 0.549], ["Si", 0.4989, 0.9959, 0.5513], ["Si", 0.663, 0.3349, 0.5495], ["Si", 0.8387, 0.6702, 0.5511], ["Si", 0.8355, 0.1664, 0.5493], ["C", 0.1648, 0.6665, 0.5373], ["C", 0.3319, 0.9973, 0.5388], ["C", 0.1701, 0.172, 0.5392], ["C", 0.3358, 0.5056, 0.5381], ["C", 0.5031, 0.8353, 0.5373], ["C", 0.4993, 0.3318, 0.5353], ["C", 0.6681, 0.6669, 0.5395], ["C", 0.8352, 0.0036, 0.535], ["C", 0.6655, 0.1664, 0.5391], ["C", 0.8323, 0.5009, 0.5378], ["C", 0.9987, 0.8377, 0.5372], ["C", 0.0019, 0.3338, 0.5376], ["Si", 0.1662, 0.6665, 0.4995], ["Si", 0.3332, 0.9994, 0.5], ["Si", 0.1674, 0.1681, 0.5002], ["Si", 0.3335, 0.5009, 0.4998], ["Si", 0.5006, 0.8339, 0.4994], ["Si", 0.4998, 0.3329, 0.4986], ["Si", 0.6672, 0.6666, 0.5002], ["Si", 0.8337, 0.0006, 0.4985], ["Si", 0.6659, 0.1661, 0.5001], ["Si", 0.833, 0.5003, 0.4997], ["Si", 0.9995, 0.834, 0.4995], ["Si", 0.0006, 0.3332, 0.4996], ["C", 0.1667, 0.5, 0.4871], ["C", 0.3333, 0.8333, 0.4871], ["C", 0.1667, 1.0, 0.4871], ["C", 0.3333, 0.3333, 0.4871], ["C", 0.5, 0.6667, 0.4871], ["C", 0.5, 0.1667, 0.4871], ["C", 0.6667, 0.5, 0.4871], ["C", 0.8333, 0.8333, 0.4871], ["C", 0.6667, 1.0, 0.4871], ["C", 0.8333, 0.3333, 0.4871], ["C", 0.0, 0.6667, 0.4871], ["C", 0.0, 0.1667, 0.4871], ["Si", 0.1667, 0.5, 0.4491], ["Si", 0.3333, 0.8333, 0.4491], ["Si", 0.1667, 1.0, 0.4491], ["Si", 0.3333, 0.3333, 0.4491], ["Si", 0.5, 0.6667, 0.4491], ["Si", 0.5, 0.1667, 0.4491], ["Si", 0.6667, 0.5, 0.4491], ["Si", 0.8333, 0.8333, 0.4491], ["Si", 0.6667, 1.0, 0.4491], ["Si", 0.8333, 0.3333, 0.4491], ["Si", 0.0, 0.6667, 0.4491], ["Si", 0.0, 0.1667, 0.4491], ["C", 0.1667, 0.6667, 0.4364], ["C", 0.3333, 0.0, 0.4364], ["C", 0.1667, 0.1667, 0.4364], ["C", 0.3333, 0.5, 0.4364], ["C", 0.5, 0.8333, 0.4364], ["C", 0.5, 0.3333, 0.4364], ["C", 0.6667, 0.6667, 0.4364], ["C", 0.8333, 0.0, 0.4364], ["C", 0.6667, 0.1667, 0.4364], ["C", 0.8333, 0.5, 0.4364], ["C", 0.0, 0.8333, 0.4364], ["C", 0.0, 0.3333, 0.4364], ["Si", 0.1667, 0.6667, 0.3985], ["Si", 0.3333, 0.0, 0.3985], ["Si", 0.1667, 0.1667, 0.3985], ["Si", 0.3333, 0.5, 0.3985], ["Si", 0.5, 0.8333, 0.3985], ["Si", 0.5, 0.3333, 0.3985], ["Si", 0.6667, 0.6667, 0.3985], ["Si", 0.8333, 0.0, 0.3985], ["Si", 0.6667, 0.1667, 0.3985], ["Si", 0.8333, 0.5, 0.3985], ["Si", 0.0, 0.8333, 0.3985], ["Si", 0.0, 0.3333, 0.3985], ["C", 1.0, 0.5, 0.386], ["C", 0.1667, 0.8333, 0.386], ["C", 0.0, 0.0, 0.386], ["C", 0.1667, 0.3333, 0.386], ["C", 0.3333, 0.6667, 0.386], ["C", 0.3333, 0.1667, 0.386], ["C", 0.5, 0.5, 0.386], ["C", 0.6667, 0.8333, 0.386], ["C", 0.5, 1.0, 0.386], ["C", 0.6667, 0.3333, 0.386], ["C", 0.8333, 0.6667, 0.386], ["C", 0.8333, 0.1667, 0.386], ["Si", 1.0, 0.5, 0.348], ["Si", 0.1667, 0.8333, 0.348], ["Si", 0.0, 0.0, 0.348], ["Si", 0.1667, 0.3333, 0.348], ["Si", 0.3333, 0.6667, 0.348], ["Si", 0.3333, 0.1667, 0.348], ["Si", 0.5, 0.5, 0.348], ["Si", 0.6667, 0.8333, 0.348], ["Si", 0.5, 1.0, 0.348], ["Si", 0.6667, 0.3333, 0.348], ["Si", 0.8333, 0.6667, 0.348], ["Si", 0.8333, 0.1667, 0.348], ["C", 0.1667, 0.6667, 0.3353], ["C", 0.3333, 0.0, 0.3353], ["C", 0.1667, 0.1667, 0.3353], ["C", 0.3333, 0.5, 0.3353], ["C", 0.5, 0.8333, 0.3353], ["C", 0.5, 0.3333, 0.3353], ["C", 0.6667, 0.6667, 0.3353], ["C", 0.8333, 0.0, 0.3353], ["C", 0.6667, 0.1667, 0.3353], ["C", 0.8333, 0.5, 0.3353], ["C", 0.0, 0.8333, 0.3353], ["C", 0.0, 0.3333, 0.3353], ["H", 0.1667, 0.6667, 0.3139], ["H", 0.3333, 0.0, 0.3139], ["H", 0.1667, 0.1667, 0.3139], ["H", 0.3333, 0.5, 0.3139], ["H", 0.5, 0.8333, 0.3139], ["H", 0.5, 0.3333, 0.3139], ["H", 0.6667, 0.6667, 0.3139], ["H", 0.8333, 0.0, 0.3139], ["H", 0.6667, 0.1667, 0.3139], ["H", 0.8333, 0.5, 0.3139], ["H", 0.0, 0.8333, 0.3139], ["H", 0.0, 0.3333, 0.3139], ["Si", 0.0045, 0.5041, 0.0013], ["Si", 0.168, 0.8306, 0.0004], ["Si", 0.0048, 0.0063, 0.9989], ["Si", 0.1649, 0.3278, 0.9993], ["Si", 0.3272, 0.6661, 0.001], ["Si", 0.3342, 0.1676, 0.9999], ["Si", 0.5013, 0.5054, 1.0], ["Si", 0.6659, 0.8281, 0.9987], ["Si", 0.5047, 0.005, 0.0001], ["Si", 0.6668, 0.3337, 0.0029], ["Si", 0.8337, 0.6646, 0.0001], ["Si", 0.8308, 0.1695, 0.0014], ["C", 0.1662, 0.6677, 0.015], ["C", 0.3354, 0.9998, 0.0118], ["C", 0.1682, 0.1668, 0.0133], ["C", 0.3309, 0.499, 0.0118], ["C", 0.5007, 0.8338, 0.011], ["C", 0.5004, 0.3371, 0.0123], ["C", 0.669, 0.6674, 0.013], ["C", 0.8323, 0.9999, 0.0108], ["C", 0.6658, 0.1669, 0.0147], ["C", 0.8352, 0.5002, 0.0131], ["C", 0.0009, 0.8354, 0.0111], ["C", 0.0007, 0.3336, 0.0122], ["Si", 0.1666, 0.6669, 0.0517], ["Si", 0.3337, 0.9998, 0.0504], ["Si", 0.1669, 0.1666, 0.0507], ["Si", 0.3324, 0.4993, 0.0503], ["Si", 0.5003, 0.8337, 0.0501], ["Si", 0.4996, 0.3342, 0.0506], ["Si", 0.6672, 0.6669, 0.0507], ["Si", 0.833, 0.9996, 0.05], ["Si", 0.6662, 0.1663, 0.0517], ["Si", 0.8339, 0.5004, 0.051], ["Si", 0.0002, 0.8341, 0.0501], ["Si", 0.0005, 0.3334, 0.0506], ["C", 0.1667, 0.5, 0.0631], ["C", 0.3333, 0.8333, 0.0631], ["C", 0.1667, 1.0, 0.0631], ["C", 0.3333, 0.3333, 0.0631], ["C", 0.5, 0.6667, 0.0631], ["C", 0.5, 0.1667, 0.0631], ["C", 0.6667, 0.5, 0.0631], ["C", 0.8333, 0.8333, 0.0631], ["C", 0.6667, 1.0, 0.0631], ["C", 0.8333, 0.3333, 0.0631], ["C", 0.0, 0.6667, 0.0631], ["C", 0.0, 0.1667, 0.0631], ["Si", 0.1667, 0.5, 0.1011], ["Si", 0.3333, 0.8333, 0.1011], ["Si", 0.1667, 1.0, 0.1011], ["Si", 0.3333, 0.3333, 0.1011], ["Si", 0.5, 0.6667, 0.1011], ["Si", 0.5, 0.1667, 0.1011], ["Si", 0.6667, 0.5, 0.1011], ["Si", 0.8333, 0.8333, 0.1011], ["Si", 0.6667, 1.0, 0.1011], ["Si", 0.8333, 0.3333, 0.1011], ["Si", 0.0, 0.6667, 0.1011], ["Si", 0.0, 0.1667, 0.1011], ["C", 0.1667, 0.6667, 0.1138], ["C", 0.3333, 0.0, 0.1138], ["C", 0.1667, 0.1667, 0.1138], ["C", 0.3333, 0.5, 0.1138], ["C", 0.5, 0.8333, 0.1138], ["C", 0.5, 0.3333, 0.1138], ["C", 0.6667, 0.6667, 0.1138], ["C", 0.8333, 0.0, 0.1138], ["C", 0.6667, 0.1667, 0.1138], ["C", 0.8333, 0.5, 0.1138], ["C", 0.0, 0.8333, 0.1138], ["C", 0.0, 0.3333, 0.1138], ["Si", 0.1667, 0.6667, 0.1517], ["Si", 0.3333, 0.0, 0.1517], ["Si", 0.1667, 0.1667, 0.1517], ["Si", 0.3333, 0.5, 0.1517], ["Si", 0.5, 0.8333, 0.1517], ["Si", 0.5, 0.3333, 0.1517], ["Si", 0.6667, 0.6667, 0.1517], ["Si", 0.8333, 0.0, 0.1517], ["Si", 0.6667, 0.1667, 0.1517], ["Si", 0.8333, 0.5, 0.1517], ["Si", 0.0, 0.8333, 0.1517], ["Si", 0.0, 0.3333, 0.1517], ["C", 1.0, 0.5, 0.1642], ["C", 0.1667, 0.8333, 0.1642], ["C", 0.0, 0.0, 0.1642], ["C", 0.1667, 0.3333, 0.1642], ["C", 0.3333, 0.6667, 0.1642], ["C", 0.3333, 0.1667, 0.1642], ["C", 0.5, 0.5, 0.1642], ["C", 0.6667, 0.8333, 0.1642], ["C", 0.5, 1.0, 0.1642], ["C", 0.6667, 0.3333, 0.1642], ["C", 0.8333, 0.6667, 0.1642], ["C", 0.8333, 0.1667, 0.1642], ["Si", 1.0, 0.5, 0.2022], ["Si", 0.1667, 0.8333, 0.2022], ["Si", 0.0, 0.0, 0.2022], ["Si", 0.1667, 0.3333, 0.2022], ["Si", 0.3333, 0.6667, 0.2022], ["Si", 0.3333, 0.1667, 0.2022], ["Si", 0.5, 0.5, 0.2022], ["Si", 0.6667, 0.8333, 0.2022], ["Si", 0.5, 1.0, 0.2022], ["Si", 0.6667, 0.3333, 0.2022], ["Si", 0.8333, 0.6667, 0.2022], ["Si", 0.8333, 0.1667, 0.2022], ["C", 0.1667, 0.6667, 0.2149], ["C", 0.3333, 0.0, 0.2149], ["C", 0.1667, 0.1667, 0.2149], ["C", 0.3333, 0.5, 0.2149], ["C", 0.5, 0.8333, 0.2149], ["C", 0.5, 0.3333, 0.2149], ["C", 0.6667, 0.6667, 0.2149], ["C", 0.8333, 0.0, 0.2149], ["C", 0.6667, 0.1667, 0.2149], ["C", 0.8333, 0.5, 0.2149], ["C", 0.0, 0.8333, 0.2149], ["C", 0.0, 0.3333, 0.2149], ["H", 0.1667, 0.6667, 0.2364], ["H", 0.3333, 0.0, 0.2364], ["H", 0.1667, 0.1667, 0.2364], ["H", 0.3333, 0.5, 0.2364], ["H", 0.5, 0.8333, 0.2364], ["H", 0.5, 0.3333, 0.2364], ["H", 0.6667, 0.6667, 0.2364], ["H", 0.8333, 0.0, 0.2364], ["H", 0.6667, 0.1667, 0.2364], ["H", 0.8333, 0.5, 0.2364], ["H", 0.0, 0.8333, 0.2364], ["H", 0.0, 0.3333, 0.2364], ["P", 0.3983, 0.8323, 0.6033], ["O", 0.9998, 0.6309, 0.6199], ["O", 0.289, 0.7156, 0.8014], ["O", 0.4673, 0.2062, 0.6773], ["P", 0.8294, 0.6487, 0.936], ["O", 0.1679, 0.2703, 0.63], ["O", 0.22, 0.5927, 0.7551], ["P", 0.0585, 0.9656, 0.734], ["P", 0.4526, 0.2468, 0.7852], ["O", 0.1939, 0.5405, 0.7043], ["O", 0.3328, 0.1647, 0.9684], ["O", 0.6583, 0.3473, 0.8855], ["O", 0.1847, 0.3768, 0.5839], ["O", 0.5118, 0.8046, 0.6191], ["O", 0.4743, 0.3307, 0.9303], ["O", 0.1018, 0.2483, 0.6878], ["P", 0.2021, 0.4007, 0.6155], ["O", 0.7118, 0.3364, 0.7429], ["O", 0.7958, 0.218, 0.7066], ["O", 0.6578, 0.8008, 0.9659], ["O", 0.8079, 0.1836, 0.9684], ["O", 0.7044, 0.882, 0.5808], ["O", 0.3667, 0.1826, 0.5827], ["O", 0.0123, 0.872, 0.6207], ["O", 0.5998, 0.5835, 0.7443], ["O", 0.9584, 0.766, 0.9244], ["P", 0.0381, 0.1141, 0.7022], ["O", 0.0278, 0.5297, 0.9687], ["P", 0.458, 0.8347, 0.7984], ["O", 0.0109, 0.3983, 0.8526], ["O", 0.6921, 0.2165, 0.9267], ["O", 0.4998, 0.3361, 0.6248], ["O", 0.1514, 0.3031, 0.9667], ["P", 0.004, 0.7597, 0.6035], ["P", 0.545, 0.3406, 0.6915], ["O", 0.3623, 0.5328, 0.6212], ["P", 0.7985, 0.3486, 0.7155], ["O", 0.9977, 0.6161, 0.8747], ["P", 0.356, 0.1819, 0.9352], ["O", 0.1588, 0.6564, 0.9256], ["O", 0.3354, 0.6996, 0.5824], ["P", 0.6485, 0.2277, 0.7672], ["O", 0.8429, 0.1504, 0.582], ["P", 0.5207, 0.6629, 0.6238], ["O", 0.5026, 0.83, 0.7679], ["O", 0.8886, 0.8343, 0.73], ["O", 0.8692, 0.994, 0.6951], ["P", 0.4968, 0.3262, 0.596], ["O", 0.0092, 0.5246, 0.6712], ["O", 0.0188, 0.03, 0.9663], ["P", 0.0159, 0.4922, 0.8789], ["P", 0.6584, 0.6375, 0.6699], ["P", 0.7791, 0.8614, 0.7139], ["O", 0.199, 0.1714, 0.9293], ["P", 0.0676, 0.5906, 0.6973], ["O", 0.5103, 0.9762, 0.8099], ["P", 0.6743, 0.1862, 0.9566], ["O", 0.5084, 0.5309, 0.9675], ["O", 0.9904, 0.4856, 0.5816], ["O", 0.3539, 0.0516, 0.9254], ["O", 0.4699, 0.3344, 0.7199], ["O", 0.6762, 0.7321, 0.697], ["P", 0.753, 0.3651, 0.9074], ["O", 0.6376, 0.3382, 0.5821], ["P", 0.1649, 0.6654, 0.9543], ["P", 0.839, 0.0127, 0.5959], ["O", 0.5451, 0.4808, 0.6794], ["O", 0.3298, 0.4534, 0.7314], ["P", 0.2813, 0.5751, 0.7305], ["O", 0.6285, 0.3309, 0.7891], ["O", 0.1364, 0.9434, 0.7552], ["O", 0.4901, 0.9698, 0.5845], ["O", 0.1246, 0.7401, 0.7066], ["O", 0.3581, 0.1926, 0.8081], ["O", 0.9609, 0.1649, 0.93], ["O", 0.8253, 0.6419, 0.9678], ["O", 0.414, 0.3457, 0.7666], ["O", 0.6894, 0.8929, 0.7337], ["O", 0.6671, 0.3142, 0.9698], ["O", 0.2999, 0.8424, 0.6218], ["O", 0.4626, 0.6693, 0.9293], ["O", 0.2774, 0.5728, 0.8423], ["O", 0.1185, 0.4842, 0.622], ["O", 0.5505, 0.6773, 0.6553], ["O", 0.4352, 0.7178, 0.7227], ["O", 0.1094, 0.0095, 0.7032], ["O", 0.206, 0.3111, 0.8569], ["P", 0.1731, 0.4264, 0.8587], ["O", 0.6844, 0.6477, 0.9296], ["O", 0.2984, 0.6649, 0.9687], ["P", 0.5242, 0.8673, 0.7374], ["O", 0.1678, 0.8028, 0.9679], ["O", 0.8288, 0.0082, 0.6248], ["O", 0.9044, 0.3778, 0.9004], ["O", 0.167, 0.4996, 0.8867], ["O", 0.6334, 0.6549, 0.6092], ["P", 0.9698, 0.4737, 0.6132], ["P", 0.5662, 0.6607, 0.9465], ["O", 0.7951, 0.6673, 0.6587], ["O", 0.8376, 0.3507, 0.6226], ["O", 0.1337, 0.8121, 0.5821], ["P", 0.0755, 0.1666, 0.9459], ["O", 0.541, 0.0418, 0.9664], ["O", 0.0304, 0.1039, 0.7349], ["O", 0.9442, 0.4881, 0.7208], ["O", 0.4755, 0.4461, 0.5807], ["O", 0.7116, 0.4062, 0.6973], ["O", 0.5125, 0.9871, 0.727], ["O", 0.7239, 0.1499, 0.773], ["O", 0.7949, 0.488, 0.9291], ["P", 0.3237, 0.5916, 0.8119], ["O", 0.4728, 0.1427, 0.7639], ["P", 0.4675, 0.4449, 0.741], ["O", 0.4949, 0.7172, 0.8117], ["O", 0.2789, 0.4584, 0.7975], ["O", 0.8669, 0.6789, 0.5836], ["O", 0.9749, 0.0144, 0.5817]]}, "structure_after_r2scan": {"lattice_angstrom": [[9.228, 5.328, 0.0], [-9.228, 5.328, 0.0], [0.0, 0.0, 49.807]], "sites_fractional": [["Si", 0.9968, 0.4957, 0.5496], ["Si", 0.158, 0.8289, 0.5503], ["Si", 0.9966, 0.0027, 0.5493], ["Si", 0.169, 0.3391, 0.5516], ["Si", 0.334, 0.6717, 0.5499], ["Si", 0.3368, 0.1674, 0.5501], ["Si", 0.4983, 0.4936, 0.5492], ["Si", 0.6726, 0.838, 0.5491], ["Si", 0.4986, 0.9934, 0.5518], ["Si", 0.6625, 0.333, 0.5496], ["Si", 0.8373, 0.6676, 0.5509], ["Si", 0.8341, 0.1638, 0.5495], ["C", 0.164, 0.6651, 0.5377], ["C", 0.3313, 0.9959, 0.5393], ["C", 0.1688, 0.1697, 0.5392], ["C", 0.3347, 0.5035, 0.5383], ["C", 0.5022, 0.8333, 0.5373], ["C", 0.4988, 0.3306, 0.5354], ["C", 0.6674, 0.6653, 0.5392], ["C", 0.834, 0.0014, 0.5351], ["C", 0.6647, 0.1646, 0.5393], ["C", 0.8318, 0.4989, 0.5377], ["C", 0.998, 0.8358, 0.5372], ["C", 0.0006, 0.3318, 0.5376], ["Si", 0.166, 0.6662, 0.4998], ["Si", 0.333, 0.999, 0.5004], ["Si", 0.1671, 0.1676, 0.5003], ["Si", 0.3334, 0.5007, 0.5], ["Si", 0.5005, 0.8335, 0.4996], ["Si", 0.4997, 0.3327, 0.4988], ["Si", 0.6671, 0.6663, 0.5002], ["Si", 0.8335, 0.0003, 0.4987], ["Si", 0.6658, 0.1657, 0.5003], ["Si", 0.8328, 0.4998, 0.4998], ["Si", 0.9994, 0.8337, 0.4996], ["Si", 0.0003, 0.3327, 0.4998], ["C", 0.1667, 0.5, 0.4871], ["C", 0.3333, 0.8333, 0.4871], ["C", 0.1667, 1.0, 0.4871], ["C", 0.3333, 0.3333, 0.4871], ["C", 0.5, 0.6667, 0.4871], ["C", 0.5, 0.1667, 0.4871], ["C", 0.6667, 0.5, 0.4871], ["C", 0.8333, 0.8333, 0.4871], ["C", 0.6667, 1.0, 0.4871], ["C", 0.8333, 0.3333, 0.4871], ["C", 0.0, 0.6667, 0.4871], ["C", 0.0, 0.1667, 0.4871], ["Si", 0.1667, 0.5, 0.4491], ["Si", 0.3333, 0.8333, 0.4491], ["Si", 0.1667, 1.0, 0.4491], ["Si", 0.3333, 0.3333, 0.4491], ["Si", 0.5, 0.6667, 0.4491], ["Si", 0.5, 0.1667, 0.4491], ["Si", 0.6667, 0.5, 0.4491], ["Si", 0.8333, 0.8333, 0.4491], ["Si", 0.6667, 1.0, 0.4491], ["Si", 0.8333, 0.3333, 0.4491], ["Si", 0.0, 0.6667, 0.4491], ["Si", 0.0, 0.1667, 0.4491], ["C", 0.1667, 0.6667, 0.4364], ["C", 0.3333, 0.0, 0.4364], ["C", 0.1667, 0.1667, 0.4364], ["C", 0.3333, 0.5, 0.4364], ["C", 0.5, 0.8333, 0.4364], ["C", 0.5, 0.3333, 0.4364], ["C", 0.6667, 0.6667, 0.4364], ["C", 0.8333, 0.0, 0.4364], ["C", 0.6667, 0.1667, 0.4364], ["C", 0.8333, 0.5, 0.4364], ["C", 0.0, 0.8333, 0.4364], ["C", 0.0, 0.3333, 0.4364], ["Si", 0.1667, 0.6667, 0.3985], ["Si", 0.3333, 0.0, 0.3985], ["Si", 0.1667, 0.1667, 0.3985], ["Si", 0.3333, 0.5, 0.3985], ["Si", 0.5, 0.8333, 0.3985], ["Si", 0.5, 0.3333, 0.3985], ["Si", 0.6667, 0.6667, 0.3985], ["Si", 0.8333, 0.0, 0.3985], ["Si", 0.6667, 0.1667, 0.3985], ["Si", 0.8333, 0.5, 0.3985], ["Si", 0.0, 0.8333, 0.3985], ["Si", 0.0, 0.3333, 0.3985], ["C", 1.0, 0.5, 0.386], ["C", 0.1667, 0.8333, 0.386], ["C", 0.0, 0.0, 0.386], ["C", 0.1667, 0.3333, 0.386], ["C", 0.3333, 0.6667, 0.386], ["C", 0.3333, 0.1667, 0.386], ["C", 0.5, 0.5, 0.386], ["C", 0.6667, 0.8333, 0.386], ["C", 0.5, 1.0, 0.386], ["C", 0.6667, 0.3333, 0.386], ["C", 0.8333, 0.6667, 0.386], ["C", 0.8333, 0.1667, 0.386], ["Si", 1.0, 0.5, 0.348], ["Si", 0.1667, 0.8333, 0.348], ["Si", 0.0, 0.0, 0.348], ["Si", 0.1667, 0.3333, 0.348], ["Si", 0.3333, 0.6667, 0.348], ["Si", 0.3333, 0.1667, 0.348], ["Si", 0.5, 0.5, 0.348], ["Si", 0.6667, 0.8333, 0.348], ["Si", 0.5, 1.0, 0.348], ["Si", 0.6667, 0.3333, 0.348], ["Si", 0.8333, 0.6667, 0.348], ["Si", 0.8333, 0.1667, 0.348], ["C", 0.1667, 0.6667, 0.3353], ["C", 0.3333, 0.0, 0.3353], ["C", 0.1667, 0.1667, 0.3353], ["C", 0.3333, 0.5, 0.3353], ["C", 0.5, 0.8333, 0.3353], ["C", 0.5, 0.3333, 0.3353], ["C", 0.6667, 0.6667, 0.3353], ["C", 0.8333, 0.0, 0.3353], ["C", 0.6667, 0.1667, 0.3353], ["C", 0.8333, 0.5, 0.3353], ["C", 0.0, 0.8333, 0.3353], ["C", 0.0, 0.3333, 0.3353], ["H", 0.1667, 0.6667, 0.3139], ["H", 0.3333, 0.0, 0.3139], ["H", 0.1667, 0.1667, 0.3139], ["H", 0.3333, 0.5, 0.3139], ["H", 0.5, 0.8333, 0.3139], ["H", 0.5, 0.3333, 0.3139], ["H", 0.6667, 0.6667, 0.3139], ["H", 0.8333, 0.0, 0.3139], ["H", 0.6667, 0.1667, 0.3139], ["H", 0.8333, 0.5, 0.3139], ["H", 0.0, 0.8333, 0.3139], ["H", 0.0, 0.3333, 0.3139], ["Si", 0.0043, 0.5037, 0.0011], ["Si", 0.1677, 0.831, 0.0005], ["Si", 0.0043, 0.0049, 0.999], ["Si", 0.1643, 0.3267, 0.999], ["Si", 0.3272, 0.6657, 0.0008], ["Si", 0.3343, 0.1682, 0.9999], ["Si", 0.5008, 0.5047, 0.9998], ["Si", 0.6658, 0.8274, 0.9985], ["Si", 0.5042, 0.0041, 1.0], ["Si", 0.666, 0.3333, 0.0026], ["Si", 0.833, 0.6634, 0.9999], ["Si", 0.8305, 0.1694, 0.0011], ["C", 0.1662, 0.6676, 0.0149], ["C", 0.3352, 0.0001, 0.0118], ["C", 0.1678, 0.1661, 0.0133], ["C", 0.3303, 0.4983, 0.0116], ["C", 0.5007, 0.8332, 0.011], ["C", 0.5005, 0.3371, 0.0124], ["C", 0.6688, 0.6667, 0.0129], ["C", 0.8319, 0.9996, 0.0106], ["C", 0.6657, 0.1667, 0.0146], ["C", 0.8349, 0.4996, 0.0129], ["C", 1.0, 0.8343, 0.0111], ["C", 0.0006, 0.3334, 0.012], ["Si", 0.1665, 0.6667, 0.0515], ["Si", 0.3337, 0.9997, 0.0502], ["Si", 0.1668, 0.1666, 0.0505], ["Si", 0.3322, 0.4989, 0.0501], ["Si", 0.5002, 0.8335, 0.05], ["Si", 0.4998, 0.3344, 0.0505], ["Si", 0.6672, 0.6667, 0.0505], ["Si", 0.8328, 0.9995, 0.0498], ["Si", 0.6662, 0.1662, 0.0515], ["Si", 0.8338, 0.5001, 0.0508], ["Si", 0.9999, 0.8337, 0.0499], ["Si", 0.0004, 0.3334, 0.0504], ["C", 0.1667, 0.5, 0.0631], ["C", 0.3333, 0.8333, 0.0631], ["C", 0.1667, 1.0, 0.0631], ["C", 0.3333, 0.3333, 0.0631], ["C", 0.5, 0.6667, 0.0631], ["C", 0.5, 0.1667, 0.0631], ["C", 0.6667, 0.5, 0.0631], ["C", 0.8333, 0.8333, 0.0631], ["C", 0.6667, 1.0, 0.0631], ["C", 0.8333, 0.3333, 0.0631], ["C", 0.0, 0.6667, 0.0631], ["C", 0.0, 0.1667, 0.0631], ["Si", 0.1667, 0.5, 0.1011], ["Si", 0.3333, 0.8333, 0.1011], ["Si", 0.1667, 1.0, 0.1011], ["Si", 0.3333, 0.3333, 0.1011], ["Si", 0.5, 0.6667, 0.1011], ["Si", 0.5, 0.1667, 0.1011], ["Si", 0.6667, 0.5, 0.1011], ["Si", 0.8333, 0.8333, 0.1011], ["Si", 0.6667, 1.0, 0.1011], ["Si", 0.8333, 0.3333, 0.1011], ["Si", 0.0, 0.6667, 0.1011], ["Si", 0.0, 0.1667, 0.1011], ["C", 0.1667, 0.6667, 0.1138], ["C", 0.3333, 0.0, 0.1138], ["C", 0.1667, 0.1667, 0.1138], ["C", 0.3333, 0.5, 0.1138], ["C", 0.5, 0.8333, 0.1138], ["C", 0.5, 0.3333, 0.1138], ["C", 0.6667, 0.6667, 0.1138], ["C", 0.8333, 0.0, 0.1138], ["C", 0.6667, 0.1667, 0.1138], ["C", 0.8333, 0.5, 0.1138], ["C", 0.0, 0.8333, 0.1138], ["C", 0.0, 0.3333, 0.1138], ["Si", 0.1667, 0.6667, 0.1517], ["Si", 0.3333, 0.0, 0.1517], ["Si", 0.1667, 0.1667, 0.1517], ["Si", 0.3333, 0.5, 0.1517], ["Si", 0.5, 0.8333, 0.1517], ["Si", 0.5, 0.3333, 0.1517], ["Si", 0.6667, 0.6667, 0.1517], ["Si", 0.8333, 0.0, 0.1517], ["Si", 0.6667, 0.1667, 0.1517], ["Si", 0.8333, 0.5, 0.1517], ["Si", 0.0, 0.8333, 0.1517], ["Si", 0.0, 0.3333, 0.1517], ["C", 1.0, 0.5, 0.1642], ["C", 0.1667, 0.8333, 0.1642], ["C", 0.0, 0.0, 0.1642], ["C", 0.1667, 0.3333, 0.1642], ["C", 0.3333, 0.6667, 0.1642], ["C", 0.3333, 0.1667, 0.1642], ["C", 0.5, 0.5, 0.1642], ["C", 0.6667, 0.8333, 0.1642], ["C", 0.5, 1.0, 0.1642], ["C", 0.6667, 0.3333, 0.1642], ["C", 0.8333, 0.6667, 0.1642], ["C", 0.8333, 0.1667, 0.1642], ["Si", 1.0, 0.5, 0.2022], ["Si", 0.1667, 0.8333, 0.2022], ["Si", 0.0, 0.0, 0.2022], ["Si", 0.1667, 0.3333, 0.2022], ["Si", 0.3333, 0.6667, 0.2022], ["Si", 0.3333, 0.1667, 0.2022], ["Si", 0.5, 0.5, 0.2022], ["Si", 0.6667, 0.8333, 0.2022], ["Si", 0.5, 1.0, 0.2022], ["Si", 0.6667, 0.3333, 0.2022], ["Si", 0.8333, 0.6667, 0.2022], ["Si", 0.8333, 0.1667, 0.2022], ["C", 0.1667, 0.6667, 0.2149], ["C", 0.3333, 0.0, 0.2149], ["C", 0.1667, 0.1667, 0.2149], ["C", 0.3333, 0.5, 0.2149], ["C", 0.5, 0.8333, 0.2149], ["C", 0.5, 0.3333, 0.2149], ["C", 0.6667, 0.6667, 0.2149], ["C", 0.8333, 0.0, 0.2149], ["C", 0.6667, 0.1667, 0.2149], ["C", 0.8333, 0.5, 0.2149], ["C", 0.0, 0.8333, 0.2149], ["C", 0.0, 0.3333, 0.2149], ["H", 0.1667, 0.6667, 0.2364], ["H", 0.3333, 0.0, 0.2364], ["H", 0.1667, 0.1667, 0.2364], ["H", 0.3333, 0.5, 0.2364], ["H", 0.5, 0.8333, 0.2364], ["H", 0.5, 0.3333, 0.2364], ["H", 0.6667, 0.6667, 0.2364], ["H", 0.8333, 0.0, 0.2364], ["H", 0.6667, 0.1667, 0.2364], ["H", 0.8333, 0.5, 0.2364], ["H", 0.0, 0.8333, 0.2364], ["H", 0.0, 0.3333, 0.2364], ["P", 0.3999, 0.8281, 0.604], ["O", 0.9977, 0.6256, 0.6199], ["O", 0.2667, 0.6164, 0.813], ["O", 0.4056, 0.157, 0.6765], ["P", 0.8289, 0.6458, 0.9357], ["O", 0.1653, 0.2654, 0.6306], ["O", 0.1543, 0.5053, 0.7649], ["P", 0.0006, 0.9047, 0.7331], ["P", 0.354, 0.181, 0.7886], ["O", 0.1163, 0.4937, 0.7132], ["O", 0.3376, 0.1724, 0.9684], ["O", 0.6711, 0.3491, 0.8841], ["O", 0.1779, 0.3672, 0.584], ["O", 0.5066, 0.7945, 0.6209], ["O", 0.4709, 0.332, 0.9291], ["O", 0.0106, 0.1718, 0.686], ["P", 0.198, 0.3935, 0.6156], ["O", 0.6352, 0.2872, 0.75], ["O", 0.7329, 0.1689, 0.7167], ["O", 0.6584, 0.7998, 0.9657], ["O", 0.8077, 0.1849, 0.9681], ["O", 0.7025, 0.8727, 0.5812], ["O", 0.3666, 0.1858, 0.5829], ["O", 0.9986, 0.8603, 0.6217], ["O", 0.5174, 0.4993, 0.7487], ["O", 0.9575, 0.7654, 0.9246], ["P", 0.959, 0.0452, 0.7024], ["O", 0.0287, 0.5304, 0.9684], ["P", 0.4062, 0.7745, 0.8079], ["O", 0.0469, 0.3677, 0.859], ["O", 0.6881, 0.2138, 0.9264], ["O", 0.4994, 0.3348, 0.6251], ["O", 0.1482, 0.299, 0.9665], ["P", 0.9974, 0.7537, 0.604], ["P", 0.4748, 0.282, 0.6936], ["O", 0.358, 0.5261, 0.6191], ["P", 0.7248, 0.2968, 0.7235], ["O", 0.0296, 0.5958, 0.8733], ["P", 0.3583, 0.1825, 0.935], ["O", 0.1602, 0.6618, 0.9255], ["O", 0.3362, 0.6973, 0.5827], ["P", 0.5716, 0.1888, 0.776], ["O", 0.8391, 0.1431, 0.5821], ["P", 0.5138, 0.6516, 0.6266], ["O", 0.449, 0.7667, 0.7774], ["O", 0.8267, 0.7743, 0.7336], ["O", 0.7836, 0.9261, 0.7], ["P", 0.4985, 0.3274, 0.5963], ["O", 0.9473, 0.4888, 0.6781], ["O", 0.0183, 0.0265, 0.9664], ["P", 0.0373, 0.4712, 0.8821], ["P", 0.6043, 0.5894, 0.6757], ["P", 0.708, 0.7967, 0.7199], ["O", 0.1977, 0.1647, 0.9294], ["P", 0.9951, 0.5466, 0.705], ["O", 0.4059, 0.9035, 0.8161], ["P", 0.6723, 0.1844, 0.9563], ["O", 0.5071, 0.5313, 0.9673], ["O", 0.987, 0.48, 0.5818], ["O", 0.3602, 0.0519, 0.9269], ["O", 0.384, 0.2643, 0.7203], ["O", 0.5978, 0.6654, 0.7037], ["P", 0.7593, 0.3629, 0.9068], ["O", 0.637, 0.3355, 0.5822], ["P", 0.1657, 0.6673, 0.9542], ["P", 0.8365, 0.0062, 0.5962], ["O", 0.4866, 0.429, 0.6815], ["O", 0.2561, 0.3931, 0.7316], ["P", 0.2083, 0.5116, 0.7381], ["O", 0.5267, 0.2877, 0.7942], ["O", 0.0919, 0.8985, 0.7535], ["O", 0.4935, 0.9646, 0.5849], ["O", 0.051, 0.6949, 0.7149], ["O", 0.2491, 0.1168, 0.8097], ["O", 0.9594, 0.1577, 0.9298], ["O", 0.8231, 0.6375, 0.9676], ["O", 0.3045, 0.2574, 0.7663], ["O", 0.6231, 0.8212, 0.7419], ["O", 0.6641, 0.3118, 0.9695], ["O", 0.3003, 0.8418, 0.6216], ["O", 0.4644, 0.6704, 0.9288], ["O", 0.3236, 0.5233, 0.8552], ["O", 0.1142, 0.4774, 0.6223], ["O", 0.513, 0.6431, 0.6585], ["O", 0.3615, 0.6594, 0.732], ["O", 0.0262, 0.9368, 0.7012], ["O", 0.2188, 0.266, 0.8752], ["P", 0.1978, 0.3878, 0.8713], ["O", 0.6834, 0.6441, 0.9294], ["O", 0.299, 0.6659, 0.9685], ["P", 0.4619, 0.805, 0.7469], ["O", 0.1678, 0.8035, 0.968], ["O", 0.8271, 0.0037, 0.6249], ["O", 0.9082, 0.3671, 0.9023], ["O", 0.1762, 0.4734, 0.8961], ["O", 0.6362, 0.6513, 0.6144], ["P", 0.9662, 0.468, 0.6134], ["P", 0.5666, 0.6603, 0.9462], ["O", 0.7495, 0.6294, 0.668], ["O", 0.8333, 0.3462, 0.6226], ["O", 0.1284, 0.8108, 0.5827], ["P", 0.0747, 0.1618, 0.9458], ["O", 0.5414, 0.0393, 0.9664], ["O", 0.974, 0.0454, 0.7347], ["O", 0.8657, 0.4434, 0.7274], ["O", 0.4832, 0.4518, 0.5811], ["O", 0.6351, 0.3408, 0.7029], ["O", 0.4579, 0.9307, 0.7376], ["O", 0.6588, 0.1315, 0.7866], ["O", 0.7976, 0.4868, 0.9284], ["P", 0.3661, 0.5527, 0.8246], ["O", 0.3999, 0.084, 0.7704], ["P", 0.3811, 0.3687, 0.7429], ["O", 0.503, 0.7167, 0.8234], ["O", 0.374, 0.4391, 0.8103], ["O", 0.8626, 0.6731, 0.5835], ["O", 0.9727, 0.0092, 0.5818]]}, "definitions": "The barrier for holes is the channel's valence edge less the insulator's, and that for electrons is the insulator's conduction edge less the channel's. By our own rule, the glass's valence edge passes over one filled level for every 20 anions, which in oxides usually puts it 0.2 to 0.7 eV under the highest, and with nitrogen can put it further. Its conduction edge passes over up to as many empty levels that are spread over fewer than ten atoms.", "run_times": ["r²SCAN and HSE06 on the channel's crystal (8 atoms): 8 s on 16 vCPUs (Intel Xeon).", "melt, quench and vibrations of the glass with PET-MAD, 6 runs (112 atoms): 2,227 to 4,585 s each on 4 vCPUs (AMD EPYC).", "r²SCAN relaxation of the glass in the DFT code, 6 runs (112 atoms): 419 to 1,302 s each on 16 vCPUs (AMD EPYC, Intel Xeon).", "levels of the glass in the DFT code, once with HSE06 and twice with dielectric-dependent PBE0, 6 runs (112 atoms): 231 to 445 s each on 16 vCPUs (AMD EPYC, Intel Xeon).", "melt and quench of the insulator on the channel with PET-MAD, 10 runs (285 atoms): 599 to 1,990 s each on 16 vCPUs (AMD EPYC, Intel Xeon).", "r²SCAN relaxation of the stack in the DFT code, 10 runs (381 atoms): 326 to 867 s each on 16 vCPUs (AMD EPYC, Intel Xeon)."]}